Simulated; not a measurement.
{"material": "P4₂/mnm TiO₂(101) on P4₂/mnm MoO₂(100), which rearranged", "what": "A dielectric film's permittivity, and the inverse capacitance of its ideal interface, calculated in r²SCAN+rVV10", "check_against_measurements": "The interface capacitance from this method failed its check against measurements, so it is only an ideal, abrupt interface's and shouldn't be taken for a real device's. On six measured capacitors it did worse than guessing, being about 60 m²/F too low for two of amorphous Al₂O₃, for which sapphire stood in, and from 7 too low to 9 too high for the others. The permittivities were far better than guessing, but also missed the bars that were set beforehand: the static one through a few crystals with soft modes, and the electronic one narrowly.", "cell": {"method": "Both lattices are from r²SCAN+rVV10 in VASP, and the electrode is strained to fit the film. This is the pair's smallest fit, whose faces needn't be those that would grow. The learned potential PET-MAD, with D3's dispersion, relaxed 32 placings and chose the endings and how the two lie. r²SCAN+rVV10 in our DFT code then relaxed the stack to 0.01 eV/Å, within any symmetry that it nearly had, and with the electrode's last 3 Å held where that potential left it. The DFT runs have no spin. It wasn't searched for unstable modes, and nothing tests whether the two would react.", "film": {"bulk_lattice_lengths_A": [4.587, 4.587, 2.957], "atoms": 108, "thickness_between_outer_atoms_A": 21.9, "plane_at_the_interface_before_relaxing": "4 O"}, "electrode": {"bulk_lattice_lengths_A": [4.912, 4.912, 2.706], "atoms": 60, "thickness_between_outer_atoms_A": 12.6, "plane_at_the_interface_before_relaxing": "4 O", "strain_in_the_plane": "−0.9% and −4.9%"}, "shortest_distance_across": "1.75 Å, from the electrode's O to the film's Ti"}, "warnings": ["Some of these results are doubtful; see the notes after them."], "definitions": "The permittivity is along the film's normal. For a film of thickness t, 1/C per area is t/(ε ε₀) plus this one interface's inverse capacitance, and a capacitor's other interface adds its own. t counts from where the film would begin if all its atoms had the density of its middle, and each Å by which that plane is moved into the film adds 11.29/ε m²/F. A negative value only means that the film acts thinner than t. The added oxide thickness is the same quantity in Å of SiO₂. The electrode's imperfect screening is included. A small part of that, the Fermi level's rise within its bands, was worked out from its levels outside the program. Here t counts from 0.12 Å above the electrode's highest atom. Our DFT code's own output counts t from the input's dielectric_boundary, midway between the two sides, and lacks that small part, so it prints another value.", "with_relaxed_ions": {"method": "r²SCAN+rVV10, on 5×3 k-points with 0.15 eV of Gaussian smearing. A charged sheet over the film draws in 3×10¹² electrons per cm², and the values come from a straight line through the potential's change in the film. The ions relax in its field, at 0 K, with the film free along its normal and in shear but clamped in its plane. Constant forces cancel those that the first relaxation left.", "program": "Our DFT code (PAW, 500 eV)", "known_error": "The permittivity was a median of 4% from measurements at room temperature, on 39 crystals, but four of the five measured above 30 came out 18 to 110% too high. The inverse capacitance failed its check, and in trials on about 40 stacks a thicker film, a tighter relaxation or an electrode's finer k-mesh moved it by up to 0.8 m²/F, but for one that then fell into another structure. Along one direction, this crystal's permittivity was 110% too high in a stack and 230% in the bulk.", "warnings": ["Some of these results are doubtful; see the notes after them."], "why_null": "The film is too thin or uneven for one permittivity, which varies by 20% in its middle.", "errors_from_the_lines_bend_and_any_leak_alone": {"permittivity": 50.0, "inverse_capacitance_m2_per_F": 0.09}, "static_permittivity": null, "inverse_interface_capacitance_m2_per_F": 1.3, "added_oxide_thickness_A": 0.5, "notes_on_the_results": {"warnings": ["The gate stack's results may be inaccurate because the permittivity varies by 19.6% near the middle of the film. Use a thicker film of one material.", "So high a permittivity rests on a soft mode, and is very sensitive to the lattice and the temperature."]}}, "with_frozen_ions": {"method": "r²SCAN+rVV10, on 5×3 k-points with 0.15 eV of Gaussian smearing. A charged sheet over the film draws in 3×10¹² electrons per cm², and the values come from a straight line through the potential's change in the film. The ions are frozen.", "program": "Our DFT code (PAW, 500 eV)", "known_error": "The permittivity was 5% too high on average, against 36 measured crystals. This inverse capacitance wasn't compared with measurements. A k-mesh twice as fine moved it by up to 0.3 m²/F on ten electrodes. VASP repeated it within 0.5 on five of the six stacks that had a value in both codes.", "warnings": ["Some of these results are doubtful; see the notes after them."], "errors_from_the_lines_bend_and_any_leak_alone": {"permittivity": 0.03, "inverse_capacitance_m2_per_F": 0.07}, "electronic_permittivity": 7.41, "inverse_interface_capacitance_m2_per_F": 1.2, "added_oxide_thickness_A": 0.4, "notes_on_the_results": {"warnings": ["The gate stack's results may be far off because 1.2% of the carriers leaked into the film. Try fewer carriers or a smaller smearing width. If the film atoms closest to the channel are conducting, move dielectric_boundary past them."]}}, "bulk_crystal": {"method": "The dielectric response of the film's bulk crystal in r²SCAN+rVV10, along the film's normal, at 0 K and in a fixed cell", "program": "our DFT code", "known_error": "Against measurements, the electronic value was 5% too high on average (41 crystals). The static one was a median of 5% off (43), but up to 60% too high where a mode is soft, and over three times too high in rutile.", "warnings": ["Some of these results are doubtful; see the notes after them."], "pressure_at_this_lattice_GPa": -1.0, "static_permittivity": 476.0, "electronic_permittivity": 7.46, "notes_on_the_results": {"warnings": ["The static dielectric tensor may be off by 0.2% because a polar mode is soft. Rerun with .accuracy('high') and without any SCF tolerance, then compare the two tensors."]}}, "structure": {"about": "As relaxed above. The first 108 atoms are the film's.", "cell_in_the_plane_A": [[0.0, 5.458], [-9.175, 0.0]], "symbols": "O O Ti Ti O O O O Ti Ti O O O O Ti Ti O O O O Ti Ti O O O O Ti Ti O O O O Ti Ti O O O O Ti Ti O O O O Ti Ti O O O O Ti Ti O O O O Ti Ti O O O O Ti Ti O O O O Ti Ti O O O O Ti Ti O O O O Ti Ti O O O O Ti Ti O O O O Ti Ti O O O O Ti Ti O O O O Ti Ti O O O Mo O O Mo O O Mo O O Mo O O Mo O O Mo O O Mo O O Mo O O Mo O O Mo O O Mo O O Mo O O Mo O O Mo O O Mo O O Mo O O Mo O O Mo O O Mo O O Mo O", "positions_A": "-3.31 0.66 40.52; -3.64 3.39 40.52; -4.40 1.96 39.72; -2.56 4.69 39.72; -1.42 3.01 39.07; -0.94 0.28 39.08; -3.24 4.54 38.05; -3.71 1.81 38.04; -4.75 0.21 37.37; -2.20 2.94 37.37; -1.43 1.42 36.57; -0.93 4.15 36.57; -3.21 2.95 35.61; -3.74 0.22 35.61; -4.56 4.16 34.82; -2.40 1.43 34.83; -1.43 5.29 34.09; -0.93 2.56 34.09; -3.23 1.34 33.12; -3.72 4.07 33.11; -4.66 2.51 32.38; -2.29 5.25 32.38; -1.43 3.69 31.61; -0.93 0.96 31.61; -3.22 5.20 30.64; -3.72 2.47 30.64; -4.62 0.93 29.88; -2.35 3.66 29.90; -1.42 2.09 29.13; -0.93 4.82 29.13; -3.23 3.60 28.16; -3.72 0.87 28.16; -4.63 4.76 27.42; -2.32 2.04 27.44; -1.42 0.50 26.65; -0.94 3.23 26.64; -3.24 2.01 25.69; -3.71 4.73 25.69; -4.61 3.27 24.88; -2.34 0.54 24.94; -1.38 4.39 24.15; -0.95 1.65 24.14; -3.28 0.38 23.23; -3.69 3.10 23.22; -4.77 1.57 22.50; -2.30 4.36 22.54; -1.32 2.87 21.69; -1.04 0.16 21.55; -3.28 4.15 20.83; -3.67 1.42 20.85; -4.53 5.21 19.97; -2.41 2.50 20.23; -1.21 1.55 19.09; -0.96 4.20 18.62; -7.89 0.66 40.52; -8.23 3.39 40.52; -8.98 1.95 39.72; -7.14 4.68 39.72; -6.01 3.01 39.07; -5.53 0.28 39.07; -7.83 4.54 38.04; -8.29 1.81 38.04; -0.16 0.21 37.37; -6.79 2.94 37.37; -6.02 1.42 36.57; -5.52 4.15 36.57; -7.80 2.94 35.61; -8.32 0.22 35.61; 0.03 4.16 34.82; -6.98 1.43 34.82; -6.02 5.29 34.09; -5.52 2.56 34.09; -7.82 1.33 33.11; -8.31 4.06 33.11; -0.07 2.49 32.39; -6.88 5.22 32.37; -6.02 3.69 31.61; -5.52 0.96 31.61; -7.81 5.20 30.64; -8.31 2.47 30.64; 0.01 0.93 29.86; -6.94 3.64 29.86; -6.02 2.09 29.13; -5.52 4.82 29.13; -7.82 3.59 28.16; -8.31 0.86 28.16; -0.06 4.77 27.42; -6.89 2.05 27.36; -6.01 0.49 26.64; -5.52 3.23 26.64; -7.83 1.99 25.69; -8.30 4.72 25.68; -0.02 3.13 24.93; -6.92 0.35 24.92; -5.98 4.39 24.14; -5.57 1.67 24.16; -7.87 0.37 23.20; -8.26 3.10 23.21; -9.11 1.59 22.40; -7.02 4.32 22.25; -5.92 2.87 21.59; -5.65 0.14 21.58; -7.96 4.24 20.72; -8.18 1.49 20.75; -0.19 5.49 19.83; -6.84 2.53 19.83; -5.64 1.36 18.74; -5.78 4.18 19.00; -0.46 3.18 6.00; -8.62 4.08 7.34; -8.08 0.34 8.16; -8.03 3.00 8.72; -8.53 1.45 9.85; -6.90 0.98 10.83; -0.03 2.51 11.33; -8.53 4.19 12.31; -8.01 0.31 13.39; -8.01 3.03 13.77; -8.52 1.47 14.88; -6.93 1.07 16.00; -0.08 2.54 16.33; -8.52 4.18 17.32; -8.06 0.25 18.45; -2.75 1.82 6.00; -1.74 2.72 7.34; -1.20 4.44 8.16; -1.14 1.64 8.72; -1.83 -0.12 9.82; -0.03 5.22 10.73; -2.32 1.01 11.27; -1.81 2.58 12.38; -1.13 4.26 13.30; -1.11 1.52 13.87; -1.82 5.33 14.83; -0.05 5.26 15.81; -2.33 1.08 16.28; -1.79 2.60 17.40; -7.88 2.84 18.47; -5.05 0.45 6.00; -4.03 1.35 7.34; -3.49 3.07 8.16; -3.44 0.27 8.72; -3.94 4.17 9.85; -2.31 3.71 10.84; -4.61 5.24 11.33; -3.94 1.47 12.32; -3.43 3.04 13.42; -3.44 0.31 13.79; -3.96 4.21 14.92; -2.34 3.79 15.99; -4.68 5.28 16.39; -3.92 1.47 17.40; -3.37 2.96 18.55; -7.34 4.55 6.00; -6.33 5.45 7.34; -5.78 1.71 8.16; -5.73 4.37 8.72; -6.42 2.61 9.82; -4.62 2.50 10.74; -6.90 3.73 11.27; -6.39 5.30 12.37; -5.71 1.53 13.29; -5.70 4.25 13.86; -6.39 2.59 14.83; -4.64 2.53 15.88; -6.90 3.82 16.23; -6.41 5.31 17.44; -3.39 0.16 18.60"}, "notes_on_the_results": {"warnings": ["The electrode's bonds have changed by 0.17 Å rms since it was joined, so it may no longer have the named structure.", "At the interface, 1 O of the film's atoms lost at least half of their bonds within it.", "At the interface, 2 O of the electrode's atoms lost at least half of their bonds within it."]}, "run_times": ["structure search with the learned potential PET-MAD and D3 (168 atoms): 415 s on 16 vCPUs (Intel Xeon).", "r²SCAN+rVV10 relaxation of the stack in our DFT code (168 atoms): 727 s on 32 vCPUs (AMD EPYC).", "r²SCAN+rVV10 gating of the stack with frozen ions in our DFT code (168 atoms): 495 s on 32 vCPUs (AMD EPYC).", "r²SCAN+rVV10 gating of the stack with relaxed ions in our DFT code (168 atoms): 3,739 s on 60 vCPUs (Intel Xeon).", "r²SCAN+rVV10 dielectric response of the bulk crystal in our DFT code (6 atoms): 30 s on 16 vCPUs (Intel Xeon)."]}